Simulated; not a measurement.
{"formula": "Rb2Sn(PO4)2", "space_group": "P-3", "property": "refractive index and optical absorption", "method": {"name": "r²SCAN by independent particles, moved to HSE06's gap, without excitons, local fields, phonons or spin–orbit coupling", "program": "dft", "known_error": "In our tests on 54 crystals with direct gaps over 1.2 eV, it missed the refractive index measured below the gap by 3% on average, while Abbe numbers were about a quarter too high, and absorption near the edge was often only half the measured."}, "notes": ["The remaining notes are on the crystal's structure and ground state.", "The gap in r²SCAN is typically 20 to 30% too narrow, by our tests."], "structure": {"cell": {"a": 5.064, "c": 9.452}, "sites": [["Rb", "2d", "1/3", "2/3", 0.3574], ["Sn", "1a", 0, 0, 0], ["P", "2d", "1/3", "2/3", 0.82], ["O", "2d", "1/3", "2/3", 0.6594], ["O", "6g", 0.0715, 0.3566, 0.8733]], "relaxed_in": "r²SCAN", "starting_structure": "a calculated one from the Open Quantum Materials Database"}, "values": {"refractive_index_at_long_wavelengths": 1.58, "electronic_permittivity": 2.49, "refractive_index_at_589_nm": 1.59, "refractive_index_at_589_nm_by_polarisation": {"across c": 1.59, "along c": 1.6}, "birefringence_at_long_wavelengths": 0.009, "birefringence_at_589_nm": 0.01, "abbe_number": 67, "onset_of_direct_absorption_at_1_per_μm_eV": 6.5, "onset_above_band_gap_eV": 0.65, "onset_of_direct_absorption_at_10_per_μm_eV": 6.84, "direct_absorption_at_589_nm_per_μm": 0, "efficiency_of_an_ideal_solar_cell_0.5_μm_thick_by_direct_absorption_percent": 0.0}, "ground_state": {"method": "r²SCAN", "program": "dft", "energy_above_hull_meV_per_atom": 0, "magnetic_order": "none"}, "notes_on_the_results": {"notes": ["Every transition is moved up by 1.11 eV, which makes the least direct gap 5.85 eV, as in HSE06. That is also its band gap.", "The transition across r²SCAN's least direct gap, at Γ, is forbidden or nearly so: its Kane energy 2|p|²/m is under 0.01 eV. The first transition at that point whose mean Kane energy is 1 eV or more lies 1.58 eV higher.", "Direct absorption that is under 1 per μm, but can still matter in a thick piece, begins at the least direct gap of 5.85 eV.", "Some polarisation reaches 1 per μm at 6.35 eV, and at 6.76 eV all of them do, a spread of 0.41 eV. By axis, it is first reached at 6.76 eV across c and 6.35 eV along c.", "Up to 13 eV, the mean ε₂, smoothed by 0.1 eV, has 5 peaks, of which the lowest in energy and the most prominent are 1.1 at 7.0 eV, 1.4 at 7.5 eV, 1.2 at 8.2 eV and 2.9 at 12.6 eV.", "The onsets share the error of HSE06's gap. In our tests on crystals other than halides to which it gave 4 to 6 eV, HSE06 missed 14 measured band gaps by 0.4 eV on average, nearly always too narrow, and 28 edges of absorption by as much, either way."]}, "run_times": {"this_property": ["HSE06 single point (13 atoms, 32 k-points): 7 s on 16 vCPUs (AMD EPYC).", "r²SCAN single point with independent-particle optics (13 atoms, 75 k-points, 89 bands, k·p interpolation between the k-points): 27 s on 4 vCPUs (Intel Xeon).", "r²SCAN single point with independent-particle optics (13 atoms, 75 k-points, 1 k-point for the optics, 27 empty bands): 8 s on 4 vCPUs (AMD EPYC).", "Together these used 4.2 vCPU-minutes."]}}